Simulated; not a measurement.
{"film": "amorphous In–Ga–Zn oxide (In:Ga:Zn = 1:3:6)", "defect": "one H in an oxygen vacancy", "method": "Plane-wave PAW DFT in VASP 6.6.1, with the potentials In_d, Ga_d_GW, Zn, O and H, at 450 eV, in a periodic amorphous cell of about 72 metal atoms, made self-consistent at the one k-point (¼, ¼, ¼). Each run begins with a rough one in PBEsol, which in a charged cell gives a BRMIX warning, as it starts from neutral atoms. Every run is a single point at a structure that r²SCAN relaxed in our DFT code, in a cell that a learned potential had quenched. A defect's structure is a minimum from a search about one site. It needn't be the lowest there, nor its charge the stable one. The cell has one defect for about 100 O, and a uniform background cancels any charge. Its O are matched to the perfect film's by the least movement, which also names any vacant site, and a distance from the defect is from the nearest of that site and its H. r²SCAN and LAK are meta-GGAs, and HSE06 is a screened hybrid. A shift is a core electron's binding energy, as XPS sees it, less its element's mean in the perfect cell. An initial-state shift has no hole, and is that of the depth of r²SCAN's 1s level, for the metals too. A shift with the hole comes from the cost in total energy of taking an electron from one atom's O 1s, In 3d, Ga 2p or Zn 2p shell and out of the cell, while the valence electrons relax, without spin, and the atoms and the other core electrons are held. That cost less the 1s level's depth is set against its mean over eight O, or two atoms of that metal, drawn at random from the perfect cell, and the difference is added to the initial-state shift. A defect's cell is aligned with the perfect one on the levels of the half of the atoms that lie furthest from the defect. The atoms described are any hydroxyl's O, the nearest metal to any H on metal and, where electrons are trapped, the nearby metal or pair of metals whose spheres gain most s electrons in r²SCAN. Beside an H, those must also match the metals that hold the electrons in our DFT code. If that leaves no O or no metal, the most changed one is added, which is that within 4 Å whose 1s level the defect moves most, up or down. In, Ga and Zn count as bonded to O within 2.65, 2.35 and 2.5 Å, and to H within 2.45, 2.2 and 2.25, and H to O within 1.3.", "film's_making": "The film is modelled by 8 cubic, periodic and stoichiometric cells of 154 atoms, with no surface and no hydrogen of their own. A learned potential cooled each from a melt, at 10 K/ps from 1,900 to 700 K, at no pressure. r²SCAN relaxed the cells to zero pressure, though a cube keeps a shear stress of about 1 GPa, and aged them: it put a vacancy (neutral, and +2) or a proton at each O, or a hydride beside each metal atom, relaxed, undid that and relaxed again, and kept any form that was over 0.04 eV lower with no O–O or metal–metal bond. A wider search can still find lower ones. A sputtered or ALD film isn't made so, and its structure may differ.", "known_errors": "An initial-state shift can have the wrong sign beside a defect: in our first 450 or so defects, r²SCAN's hole added 0.4 to 1.0 eV at a hydroxyl, and took 0.3 to 1.0 eV from a metal with trapped electrons, 0.2 ± 0.1 from a hydride's metal and 0.1 ± 0.2 from an O beside a vacancy. Beside a charged defect that was alone, with no free carriers, the shifts would be roughly 0.2 eV higher for each positive charge and lower for each negative one, which can be 100% of them, and that isn't added. The few drawn atoms leave the zero of the shifts with a hole unsure by about 0.04 eV, or 8% of a shift of 0.5 eV. In five defects' cells, a cutoff of 600 eV or four k-points moved r²SCAN's shifts by at most 0.01 eV, or 2% of their mean size. Between gases, such shifts were within about 5% of those of PySCF with all electrons, though each metal had only two or three gases. No larger cell was tried, and no second code has repeated a film.", "lab_check": "Against hydroxyls' measured O 1s shifts in eight crystalline hydroxides and oxyhydroxides, r²SCAN's were 14% (0.16 eV) off on average, mostly too small, which passes our bar of 25%. LAK's and HSE06's were 12% off. In amorphous InGaZnO₄, ZnGa₂O₄ and ZnAl₂O₄, seven separations of O 1s from a metal's line, less the same in that metal's own oxide, were 92% (0.23 eV) off in r²SCAN, which misses that bar, though the sources themselves scatter by 0.1 to 0.3 eV. The shifts of metal–metal bonds in GaSe and InSe had the right sign and were 33% too small, but are too few for a test. No shift at a vacancy or a hydride was checked.", "series": "XPS shifts: single H atoms in oxygen vacancies in amorphous In–Ga–Zn oxide (In:Ga:Zn = 1:3:6)", "cell": {"name": "cell 6, site 73", "atoms_with_no_defect": "In7 Ga21 Zn42 O84", "side_Å": 12.43, "film's_density_g/cm³": 5.44}, "charge": "+1", "hydrogen_is": "H on metal", "metals_about_the_vacant_site_in_the_perfect_film": "Ga2Zn2", "atoms_within_4_Å_of_the_defect_or_described_below,_by_their_numbers_in_this_cell,_xyz_in_Å": "the vacant site: -0.36 -0.26 0.04; H 153: 0.00 0.00 0.00; Ga 16: 1.50 -0.29 -0.50; Zn 58: -0.96 -0.55 1.76; O 105: -2.16 -1.53 0.33; Zn 42: -1.19 1.76 -1.01; Ga 15: -1.85 -1.42 -1.41; O 97: -1.55 0.24 -2.06; O 142: 2.59 0.93 0.31; O 116: 0.83 -0.33 2.65; O 82: 2.01 -2.04 -0.23; O 138: 1.83 0.09 -2.34; O 114: -0.34 -2.38 -2.06; O 146: 0.73 2.60 -1.33; Ga 19: 1.94 2.65 0.12; O 84: -2.65 0.29 2.33; O 139: -2.10 2.55 0.51; O 112: -1.05 -2.26 2.77; Zn 50: 2.67 0.31 2.18; Ga 26: 0.94 -3.31 -1.06; Zn 49: 0.62 -1.09 -3.30; Ga 14: 1.43 1.87 -2.92; Zn 53: -2.44 -3.01 1.53; O 140: 1.08 3.32 1.52; Zn 59: 0.90 -2.28 3.13", "atoms": [{"line": "O 1s of atom 105", "is": "the most changed O within 4 Å", "neighbours_(and_how_many_O_each_metal_has)": "Ga at 1.77 Å (4 O), Zn at 1.92 Å (4 O), Zn at 2.11 Å (4 O)", "from_the_defect_Å": 2.22, "in_the_perfect_film": "Ga at 1.78 Å (4 O), Zn at 1.91 Å (4 O), Zn at 2.31 Å (6 O)", "moved_from_there_Å": 1.13, "initial-state_shift_in_r²SCAN_eV": 0.1, "of_which_the_change_from_the_perfect_film_eV": 0.5, "shift_with_the_hole_eV": {"r²SCAN": 0.11, "LAK": 0.13, "HSE06": 0.11}}, {"line": "Ga 2p of atom 16", "is": "the nearest metal to an H on metal", "neighbours": "O at 1.83, 1.84 and 1.90 Å; H at 1.61 Å; nearest metal Zn at 2.99 Å", "from_the_defect_Å": 1.61, "in_the_perfect_film": "O at 1.82, 1.83, 1.87 and 1.90 Å; nearest metal Ga at 3.05 Å", "moved_from_there_Å": 0.09, "initial-state_shift_in_r²SCAN_eV": 0.72, "of_which_the_change_from_the_perfect_film_eV": 0.21, "shift_with_the_hole_eV": {"r²SCAN": 0.54, "LAK": 0.56, "HSE06": 0.58}}], "other_atoms_within_4_Å": {"columns": "the atom (and its neighbours), its distance from the defect in Å, its initial-state shift in r²SCAN, and the change in that from the perfect film, in eV", "rows": ["Zn 58 (4 O and 1 H, was 4 O) 1.85 0.46 0.20", "Zn 42 (4 O, was 5 O) 2.35 0.27 0.30", "Ga 15 (4 O) 2.39 0.38 0.36", "O 97 (GaZn2) 2.46 -0.03 0.36", "O 142 (Ga2Zn) 2.77 0.39 -0.05", "O 116 (Zn4) 2.80 0.08 0.02", "O 82 (Ga2Zn) 2.87 0.59 0.09", "O 138 (Ga2Zn2) 2.97 1.16 0.11", "O 114 (Ga2Zn2) 2.98 0.86 0.02", "O 146 (InGa2Zn) 3.01 0.97 0.06", "Ga 19 (4 O) 3.28 0.03 0.00", "O 84 (Ga2Zn) 3.29 0.47 -0.12", "O 139 (GaZn3) 3.33 0.12 0.17", "O 112 (GaZn3) 3.46 -0.17 -0.28", "Zn 50 (4 O) 3.46 0.01 0.04", "Ga 26 (4 O) 3.49 0.18 0.02", "Zn 49 (4 O) 3.53 0.33 -0.02", "Ga 14 (4 O) 3.74 0.39 0.04", "Zn 53 (4 O) 3.76 -0.08 0.18", "O 140 (GaZn2) 3.81 -0.52 0.01", "Zn 59 (4 O) 3.90 0.14 -0.08"]}, "initial-state_shifts_in_r²SCAN_of_the_cell's_83_O": {"mean_change_from_the_perfect_film_of_the_12_within_4_Å_eV": 0.07, "greatest_eV": {"here": 1.16, "at_the_same_sites_in_the_perfect_film": 1.05}, "number_over_+0.8_eV": {"here": 4, "at_the_same_sites_in_the_perfect_film": 3}}, "rough_addition_to_the_shifts_beside_the_defect_if_it_were_alone,_with_no_background_or_free_carriers,_as_a_point_charge_in_the_film's_calculated_static_permittivity_eV": 0.23, "mean_seconds_for_one_hole_on_16_vCPUs,_with_the_last_two_starting_from_r²SCAN's_orbitals": {"the start in PBEsol": 200, "r²SCAN": 276, "LAK": 350, "HSE06": 2297}, "run_times": ["r²SCAN ground state, with core levels and field gradients, in VASP, 2 runs (154 atoms): 425 to 434 s each on 16 vCPUs (Intel Xeon).", "single points with a core hole in r²SCAN, then LAK, then HSE06, in VASP, 2 runs (154 atoms): 2,631 to 3,621 s each on 16 vCPUs (AMD EPYC, Intel Xeon).", "LAK ground state, with core levels and field gradients, in VASP (154 atoms): 614 s on 16 vCPUs (AMD EPYC).", "HSE06 ground state, with core levels and field gradients, in VASP (154 atoms): 1,834 s on 16 vCPUs (Intel Xeon)."]}